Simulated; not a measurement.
{"formula": "KTlBaCl6", "space_group": "P-31c", "property": "electric field gradients and quadrupole couplings", "method": {"name": "r²SCAN+rVV10", "program": "dft", "known_error": "In our tests on 74 crystals, 83 quadrupole couplings of various elements lay typically 10% from the measured ones, and within 25% four times in five, though small ones can be far off."}, "notes": ["The gradients are for atoms at rest. Vzz is the tensor's principal value of largest size. A coupling is the size of eQVzz/h, for the isotope's tabulated quadrupole moment Q (Stone, IAEA, INDC(NDS)-0833, 2021).", "Spin–orbit coupling is left out, which can move the gradients at and beside Tl. In our tests it moved some heavy elements' by next to nothing, and Bi's in Bi₂Se₃ by over half.", "We haven't compared a gradient at Tl with measurement, so the known error doesn't cover it.", "The remaining notes are on the crystal's structure and ground state.", "The gap of a halide in r²SCAN+rVV10 is typically 25 to 35% too narrow, by our tests."], "values": {"sites": {"K": {"Vzz_1e21_V_per_m2": 0.78, "asymmetry": 0.0, "isotope": "39K", "quadrupole_coupling_size_MHz": 1.14, "highest_NQR_line_MHz": 0.568}, "Tl": {"Vzz_1e21_V_per_m2": 1.27, "asymmetry": 0.0}, "Ba": {"Vzz_1e21_V_per_m2": 7.4, "asymmetry": 0.0, "isotope": "137Ba", "quadrupole_coupling_size_MHz": 42.2, "highest_NQR_line_MHz": 21.1}, "Cl": {"Vzz_1e21_V_per_m2": 12.7, "asymmetry": 0.29, "Vzz_axis": "towards a neighbouring Tl", "isotope": "35Cl", "quadrupole_coupling_size_MHz": 25.1, "highest_NQR_line_MHz": 12.7}}}, "structure": {"cell": {"a": 7.509, "c": 11.942}, "sites": [["K", "2b", 0, 0, 0], ["Tl", "2c", "1/3", "2/3", 0.25], ["Ba", "2d", "2/3", "1/3", 0.25], ["Cl", "12i", 0.0477, 0.3827, 0.1254]], "relaxed_in": "r²SCAN+rVV10", "starting_structure": "a calculated one from the Alexandria database"}, "ground_state": {"method": "r²SCAN+rVV10", "program": "dft", "energy_above_hull_meV_per_atom": 69, "magnetic_order": "none"}, "notes_on_the_results": {"notes": ["By Löwdin's projections, Cl's p orbital along the axis of Vzz holds 1.69 electrons, and the two across it 1.90 each on average. These counts move charge from anions to cations, so they compare only between sites with like neighbours, and to about 0.03 electron. In our tests such counts followed large changes of a gradient, but not always those of about 10%."]}, "run_times": {"this_property": ["r²SCAN+rVV10 single point with electric field gradients (18 atoms, 81 k-points): 9 s on 16 vCPUs (Intel Xeon).", "r²SCAN+rVV10 single point (18 atoms, 81 k-points): 15 s on 16 vCPUs (Intel Xeon).", "Together these used 6.4 vCPU-minutes."]}}